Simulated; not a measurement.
{"formula": "Zr6Pd5Au", "space_group": "C2/m", "property": "electric field gradients and quadrupole couplings", "method": {"name": "r²SCAN", "program": "our DFT code", "known_error": "These runs use's own PAW data, which differ from the ground state's."}, "notes": ["The gradients are for atoms at rest. Vzz is the tensor's principal value of largest size. A coupling is the size of eQVzz/h, for the isotope's tabulated quadrupole moment Q (Stone, IAEA, INDC(NDS)-0833, 2021). A site's number counts its element's sites in the structure's order.", "Spin–orbit coupling is left out, which can move the gradients at and beside Au. In our tests it moved some heavy elements' by next to nothing, and Bi's in Bi₂Se₃ by over half."], "caution": "Some of these results are doubtful; see the notes after them.", "values": {"sites": {"Zr1": {"Vzz_1e21_V_per_m2": -3.97, "asymmetry": 0.47, "isotope": "91Zr", "quadrupole_coupling_size_MHz": 16.9, "highest_NQR_line_MHz": 4.87}, "Zr2": {"Vzz_1e21_V_per_m2": 2.99, "asymmetry": 0.78, "isotope": "91Zr", "quadrupole_coupling_size_MHz": 12.7, "highest_NQR_line_MHz": 3.49}, "Pd1": {"Vzz_1e21_V_per_m2": -2.81, "asymmetry": 0.96, "isotope": "105Pd", "quadrupole_coupling_size_MHz": 44.9, "highest_NQR_line_MHz": 12.0}, "Pd2": {"Vzz_1e21_V_per_m2": 1.77, "asymmetry": 0.13, "isotope": "105Pd", "quadrupole_coupling_size_MHz": 28.2, "highest_NQR_line_MHz": 8.43}, "Pd3": {"Vzz_1e21_V_per_m2": 2.46, "asymmetry": 0.2, "isotope": "105Pd", "quadrupole_coupling_size_MHz": 39.2, "highest_NQR_line_MHz": 11.7}, "Au": {"Vzz_1e21_V_per_m2": -11.5, "asymmetry": 0.27, "Vzz_axis": "at 56° to its shortest bond (to Zr)", "isotope": "197Au", "quadrupole_coupling_size_MHz": 153, "highest_NQR_line_MHz": 77.3}}}, "structure": {"cell": {"a": 14.984, "b": 5.954, "c": 5.147, "beta": 105.01}, "sites": [["Zr", "4g", 0, 0.2484, 0], ["Zr", "8j", 0.1704, 0.2487, 0.723], ["Pd", "2c", 0, 0, 0.5], ["Pd", "4i", 0.164, 0, 0.2466], ["Pd", "4i", 0.3357, 0, 0.7529], ["Au", "2d", 0, 0.5, 0.5]], "relaxed_in": "r²SCAN", "starting_structure": "a calculated one from the Alexandria database"}, "ground_state": {"method": "r²SCAN", "program": "our DFT code", "energy_above_hull_meV_per_atom": 75, "magnetic_order": "none"}, "notes_on_the_results": {"notes": ["By Löwdin's projections in our DFT code, Au's d orbitals hold 9.50 electrons, and dxy + dx²−y² − (dxz + dyz)/2 − dz² is +0.03, with z along the axis of Vzz. These counts move charge from anions to cations, so they compare only between sites with like neighbours, and to about 0.03 electron. A positive imbalance makes Vzz more positive, but uneven p orbitals, which aren't counted, often outweigh it.", "The gradient at Pd1, Pd2 and Pd3 is what is left of large parts that cancel. In our repeats of gradients over 0.3 × 10²¹ V/m² that passed our other checks, our DFT code's and VASP's sizes differed by over a quarter at 3 of 36 sites of Pd.", "The gradient at Au is less sure than the known error says. Those of linear gold(I) were 11 to 38% too small, and those of square-planar gold(III) up to 1.9 mm/s off, most of all where the measured one is near zero.", "At Zr1, Zr2, Pd1, Pd2 and Pd3, a coarser mesh of k-points may change the gradient by up to a quarter, or by 0.04 × 10²¹ V/m² where it is small.", "Where the asymmetry is near 1, Vzz's sign and axis say little."]}, "run_times": {"this_property": ["Our DFT code, r²SCAN single point with electric field gradients (12 atoms, 960 k-points): 79 s on 16 vCPUs (Intel Xeon).", "Our DFT code, r²SCAN single point with electric field gradients on a coarser k-mesh as a check (12 atoms, 480 k-points): 95 s on 4 vCPUs (Intel Xeon).", "Our DFT code, r²SCAN single point (12 atoms, 480 k-points): 29 s on 16 vCPUs (Intel Xeon).", "Together these used 35 vCPU-minutes."]}}